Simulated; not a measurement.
{"formula": "AgIn3P2Te2", "space_group": "P-4m2", "property": "point defect", "of": {"defect": "Sr on Ag's site"}, "method": {"name": "HSE06 supercell at one k-point, with the atoms held where r²SCAN+rVV10 left them after a search in PBEsol, and corrected for its size", "program": "VASP 6.6.1, with our DFT code for the band gap and the permittivities, and pydefect 0.10.1 for the correction", "known_error": "Twenty donors' levels were 0.13 eV from measured ones on average, but the eight deeper than 0.1 eV were 0.3 off and the worst 1.2."}, "notes": ["Charges from +1 to −1 were calculated, in a supercell of 48 atoms whose images lie 9.6 Å apart. There, at one mean-value k-point, away from Γ, VASP relaxed eleven defect structures with PBEsol, and then, with r²SCAN+rVV10, the best at each charge that the defect held. A relaxation stops, often at its first step in the second functional, once it is predicted to gain under 4 meV more in the first or 8 meV in the second, and that gain is counted. One that runs out of steps may have up to 50 meV left. The size correction (after Kumagai and Oba) uses a static permittivity of 11.1 to 11.6 by axis, from our DFT code's perturbation theory with r²SCAN. That functional gives this crystal a direct gap of only 0.35 eV, so the permittivity is a rough one, from a coarse k-mesh that avoids the points of high symmetry.", "Only the nearest neighbours are listed, so longer bonds may be left out.", "A shallow level's depth isn't the hybrid's own, since the model takes its mass and permittivity from the study in r²SCAN.", "The remaining notes are on the crystal's structure and ground state.", "The ground state's two gaps alone don't show whether spin–orbit coupling has inverted the bands.", "r²SCAN+rVV10 puts Cu's and Ag's filled d levels too high, so such a compound's gap is typically 0.6 to 1.1 eV too narrow, and can close.", "With spin–orbit coupling a gap in r²SCAN+rVV10 is usually too narrow, unless the bands are inverted, so it needn't be nearer the real one than the gap without."], "caution": "Some of these results are doubtful; see the notes after them.", "values": {"host_band_gap_eV": 0.72, "stable_charges": [1, 0], "transition_levels": [{"charges": "+1/0", "above_valence_band_eV": 0.72, "below_conduction_band_eV": 0.0, "kind": "shallow donor"}]}, "structure": {"cell": {"a": 4.301, "c": 12.629}, "sites": [["Ag", "1a", 0, 0, 0], ["In", "1d", 0, 0, 0.5], ["In", "2f", 0.5, 0.5, 0.2755], ["P", "2g", 0, 0.5, 0.3877], ["Te", "2g", 0, 0.5, 0.8642]], "relaxed_in": "r²SCAN+rVV10", "starting_structure": "a calculated one, made by putting other elements into a structure from the Materials Project or the Crystallography Open Database and relaxing it with the learned potential PET-OMat"}, "ground_state": {"method": "r²SCAN+rVV10", "program": "our DFT code", "energy_above_hull_meV_per_atom": 25, "magnetic_order": "none"}, "notes_on_the_results": {"notes": ["VASP then ran HSE06 on two of the defect's structures and on the perfect cell, with the atoms held. Those are the states that were stable in r²SCAN or might become so, and the hybrid hasn't tested any other charge. The valence-band top is the perfect cell's highest level, moved by r²SCAN's step from its k-point to the true top, and the gap of 0.7 eV is HSE06's by our DFT code. These values leave out spin–orbit coupling, which narrows the ground state's gap by 0.12 eV.", "As the Fermi level rises through the gap, the defect's charge goes from +1 to 0. (+1/0) is shallow: no deeper state of its electron was found, and a hydrogen-like model with a calculated band mass of 0.084 free-electron masses binds it by under 0.01 eV. No negative state was found to be stable in the gap.", "Counting from the valence-band top, the study from r²SCAN+rVV10's energies, in the same gap, has (+1/0) shallow, under 0.01 eV from the conduction-band bottom by a hydrogen-like model.", "At a charge of +1, it has 4 Te at 3.10 to 3.27 Å and 1 Ag at 3.56 Å, where Ag had 4 Te at 2.75 Å, and lies 1.0 Å off the site, and one Te atom has moved 1.0 Å away from the defect's site.", "In HSE06 some of the charge is in a band at a charge of 0, so that state is left out.", "These further numbers aren't settled. A state at a charge of 0 isn't counted, since some of the charge is in a band. If it is counted, then by HSE06's own states, at +1 and 0, (+1/0) lies 0.67 eV inside the conduction band. The energy of so spread an electron depends on the cell. At its one k-point, the perfect crystal's lowest empty level lies 0.94 eV above the conduction-band bottom, and the electron gains up to 0.09 eV by exchange with itself."]}, "run_times": {"this_property": ["Our DFT code, r²SCAN single point, 2 runs (8 atoms): 6 s (36 k-points) and 9 s (144 k-points) on 4 vCPUs (AMD EPYC 9R45).", "Our DFT code, r²SCAN single point with band energies, 4 runs (8 atoms): from 10 s (100 k-points, bands at 3 k-points) to 29 s (100 k-points, bands at 78 k-points) on 4 vCPUs (Intel Xeon), summing to 65 s.", "Our DFT code, HSE06 single point with band energies (8 atoms, 147 k-points, bands at 4 k-points): 2.3 min on 16 vCPUs (AMD EPYC).", "Our DFT code, HSE06 single point (8 atoms, 147 k-points): 84 s on 16 vCPUs (Intel Xeon).", "Our DFT code, r²SCAN DFPT permittivity and Born charges with their ground state (8 atoms, 36 k-points): 3.2 min on 4 vCPUs (Intel Xeon 6975P-C).", "Our DFT code, r²SCAN DFPT Γ-point phonons with their ground state (8 atoms, 36 k-points): 26 min on 4 vCPUs (Intel Xeon Platinum 8375C).", "pydefect, finite-size charge corrections, 10 runs: 1 to 2 s each on 4 vCPUs, summing to 19 s.", "Its runs, timed or not, include those on the perfect crystal, and the semilocal search for the defect's structures."]}}